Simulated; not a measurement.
{"formula": "Mn2VAl", "space_group": "Fm-3m", "property": "relaxed structure and ground state", "method": {"name": "LAK", "program": "VASP 6.6.1", "in_general": "The crystal is relaxed with density functional theory in VASP, a plane-wave PAW code, using LAK, a meta-GGA functional, with spin. DFT starts from a learned potential's guess (PET-MAD or PET-OMat) where that lies near the starting structure, and from the starting structure too where the guess goes far. A few collinear magnetic orders are tried wherever a moment survives, and the relaxation keeps the starting symmetry unless such an order lowers it. All this is at 0 K, for perfectly ordered crystals, without zero-point energy, spin–orbit coupling, a Hubbard U or long-range dispersion forces. VASP gives the energies, forces and stresses, and our own optimiser moves the atoms and the cell, with the stress corrected for the finite cutoff."}, "values": {"volume_Å3_per_atom": 14.72, "density_g_per_cm3": 5.3, "formation_energy_eV_per_atom": -0.343, "band_gap_eV": 0.0, "magnetic_order": "ferrimagnetic", "net_spin_moment_μB_per_formula_unit": 4.41, "largest_atomic_spin_moment_μB": 3.55}, "structure": {"cell": {"a": 6.176}, "sites": [["Mn", "8c", 0.25, 0.25, 0.25], ["V", "4a", 0, 0, 0], ["Al", "4b", 0.5, 0.5, 0.5]], "relaxed_in": "LAK", "starting_structure": "a calculated one from the Materials Project", "before_relaxation": {"space_group": "Fm-3m", "cell": {"a": 6.061}, "sites": [["Mn", "8c", 0.25, 0.25, 0.25], ["V", "4a", 0, 0, 0], ["Al", "4b", 0.5, 0.5, 0.5]]}}, "notes_on_the_results": {"notes": ["Relaxed Mn₂VAl: space group Fm-3m, 4 atoms in the primitive cell, 14.72 Å³ per atom, 5.30 g/cm³", "Neighbours: Mn has 4 V at 2.67 Å, 4 Al at 2.67 Å and 6 Mn at 3.09 Å. V has 8 Mn at 2.67 Å and 6 Al at 3.09 Å. Al has 8 Mn at 2.67 Å and 6 V at 3.09 Å.", "Formation energy: −0.343 eV per atom, from antiferromagnetic δ-Mn (space group Im-3m, not its usual form), bcc V (space group Im-3m, antiferromagnetic in LAK, unlike the real metal) and fcc Al (space group Fm-3m).", "Magnetism: ferrimagnetic, with a net moment of 4.41 μB per formula unit (μ₀M = 0.873 T). Spins are opposed in all of the Mn–V pairs at 2.67 Å and in none of the Mn–Mn pairs at 3.09 Å. The moments within atomic spheres, whose radii are about 0.4 of each atom's shortest bond and so grow with it, are Mn 3.55, V −2.23, Al −0.05 μB.", "This is the lowest state found from eight collinear starts. On the structure relaxed from parallel spins, rougher runs with fewer k-points give the states these energies in meV per Mn or V atom, by the share of pairs that are opposed: this order (all of Mn–V at 2.67 Å and none of Mn–Mn at 3.09 Å), 0; 3/4 of Mn–V at 2.67 Å and half of Mn–Mn at 3.09 Å (1.4 μB on V), +243; 3/4 of Mn–V at 2.67 Å and half of Mn–Mn at 3.09 Å (1.8 μB on V), +246. Some spins of a parallel start turned over by themselves, so there is no relaxed parallel state to compare with. The list leaves out further states, from +363 up.", "Band gap (LAK): none, so it is a metal. The density of states at the Fermi level, averaged over about 0.1 eV, is 0.48 per eV per atom. Its spin polarisation is 9%, in favour of the minority spin. It isn't a half-metal: the minority spin has a gap of 0.25 eV, but the Fermi level lies 0.27 eV below it."]}, "run_times": {"this_calculation": ["VASP, LAK single point, 10 runs (spin-polarised, light settings): from 40 s (4 atoms, 5×5×5 k-mesh) to 8.3 min (8 atoms, 256 k-points) on 4 vCPUs (Intel Xeon), summing to 37 min.", "VASP, LAK single point (8 atoms, 392 k-points, spin-polarised): 8.9 min on 16 vCPUs (Intel Xeon).", "The learned potential PET-OMat, finite-difference Hessian to precondition DFT's relaxation, 5 runs: from 9 s to 15 s (both of those: 8 atoms) on 4 vCPUs, summing to 66 s.", "VASP, LAK relaxation, 2 runs (4 atoms, spin-polarised): 3.7 min (7×7×7 k-mesh, 3 steps) and 7.2 min (432 k-points, 5 steps) on 4 vCPUs (Intel Xeon).", "VASP, LAK relaxation, 3 runs (spin-polarised): from 7.2 min (4 atoms, 12×12×12 k-mesh, 3 steps) to 56 min (8 atoms, 245 k-points, 8 steps) on 16 vCPUs, summing to 74 min.", "VASP, LAK single point with band energies (4 atoms, 12×12×12 k-mesh, bands at 95 k-points, spin-polarised): 5.6 min on 16 vCPUs (Intel Xeon).", "Together these used 27 vCPU-hours."]}}